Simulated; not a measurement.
{"formula": "BaNb2F12", "space_group": "P1", "property": "Pockels effect", "method": {"name": "r²SCAN perturbation theory for χ⁽²⁾, the Raman tensors, the Born charges and the vibrations at Γ, in a clamped cell at 0 K and at low optical frequency", "program": "The DFT code, with our own scripts for combining those by Veithen, Gonze and Ghosez's formula", "known_error": "In our tests on ten bulk crystals with gaps over 1.5 eV in r²SCAN, a main entry was typically 16% from the measured one and 0.6 to 1.3 times it, but three or four times off against films of AlN and GaN, and other entries were rougher."}, "notes": ["r is in Voigt's notation, with x along a and y in the plane of a and b. Symmetry gives the entries that aren't listed, and all change sign in the inverted crystal.", "Each largest value is over all polarisations of the light and directions of the field. The field's sense, which isn't given, is the one that makes r positive, and its parts' signs follow that.", "A field E changes the refractive index n by −n³rE/2.", "The electrons' and the ions' parts are given for the six largest entries only.", "The remaining notes are on the crystal's structure and ground state.", "The gap of a halide in r²SCAN is typically 25 to 35% too narrow, by our tests."], "caution": "The crystal's structure or ground state is in some doubt; see the notes after the results.", "values": {"largest_r_pm_per_V": 3.12, "largest_n3r_pm_per_V": 10.0, "largest_n3r_over_the_permittivity_along_the_field_pm_per_V": 1.78, "of_the_largest_r": {"light_polarised": "at θ = 78° from z and φ = −84° from x", "field": "at θ = 89° from z and φ = 75° from x", "electrons_part_pm_per_V": 0.25, "ions_part_pm_per_V": 2.87, "clamped_permittivity_along_the_field": 6.1, "vibrations_that_give_most": [{"frequency_cm-1": 77, "part_pm_per_V": 1.23, "kinetic_energy": "74% on F and 19% on Ba"}]}, "of_the_largest_n3r_over_the_permittivity": {"light_polarised": "at θ = 74° from z and φ = −84° from x", "field": "at θ = 74° from z and φ = −100° from x", "refractive_index": 1.474, "r_pm_per_V": 2.99, "electrons_part_pm_per_V": 0.31, "ions_part_pm_per_V": 2.68, "clamped_permittivity_along_the_field": 5.37, "vibrations_that_give_most": [{"frequency_cm-1": 77, "part_pm_per_V": 1.11, "kinetic_energy": "74% on F and 19% on Ba"}]}, "r_pm_per_V": {"r22": 2.83, "r12": -2.22, "r61": -1.97, "r53": -0.83, "r42": -0.82, "r51": -0.73, "r43": 0.66, "r21": 0.53, "r13": -0.48, "r23": 0.46, "r52": -0.41, "r33": 0.4, "r11": -0.32, "r63": 0.29, "r62": -0.21, "r41": 0.13, "r31": -0.12, "r32": 0.0}, "electrons_parts_pm_per_V": {"r22": 0.21, "r12": -0.08, "r61": -0.08, "r53": -0.08, "r42": -0.14, "r51": -0.06}, "ions_parts_pm_per_V": {"r22": 2.62, "r12": -2.14, "r61": -1.89, "r53": -0.76, "r42": -0.69, "r51": -0.67}, "refractive_indices_for_light_polarised": {"at θ = 72° from z and φ = −121° from x": 1.47, "at θ = 87° from z and φ = −30° from x": 1.481, "at θ = 18° from z and φ = 69° from x": 1.495}}, "structure": {"cell": {"a": 5.683, "b": 5.68, "c": 8.769, "alpha": 79.09, "beta": 85.63, "gamma": 62.79}, "sites": [["Ba", "1a", 0, 0, 0], ["Nb", "1a", 0.3573, 0.2681, 0.2209], ["Nb", "1a", 0.3333, 0.4605, 0.6364], ["F", "1a", 0.0032, 0.7093, 0.5547], ["F", "1a", 0.124, 0.1261, 0.2978], ["F", "1a", 0.2249, 0.6231, 0.261], ["F", "1a", 0.6496, 0.1953, 0.751], ["F", "1a", 0.4478, 1.0128, 0.0743], ["F", "1a", 0.279, 0.6889, 0.7812], ["F", "1a", 0.3731, 0.2385, 0.4745], ["F", "1a", 0.547, 0.4095, 0.0618], ["F", "1a", 0.5361, 0.5908, 0.5058], ["F", "1a", 0.7065, 0.0223, 0.2833], ["F", "1a", 1.1684, 0.2578, 0.7583], ["F", "1a", 1.0705, 0.4709, 0.0599]], "relaxed_in": "r²SCAN", "starting_structure": "a calculated one from the Open Quantum Materials Database"}, "ground_state": {"method": "r²SCAN", "program": "dft", "energy_above_hull_meV_per_atom": 26, "magnetic_order": "none"}, "notes_on_the_results": {"notes": ["The electrons' response keeps r²SCAN's own gap, which is about 5.5 eV on its k-mesh, though a mesh can miss the band edges. The cell is clamped, as above its acoustic resonances, so the part that a piezoelectric strain adds is left out.", "An assumed error of 0.06 eV/Å² in the force constants could change the largest r by about 0.34 pm/V.", "The product n³r is largest for about the same light and field as r.", "The remaining notes are on the crystal's structure and ground state.", "The crystal's relaxation moved far from the starting structure."]}, "run_times": {"this_property": ["r²SCAN DFPT Raman tensors and χ⁽²⁾ with their ground state (15 atoms, 18 k-points, further k-points of its own for the field's response): 39 s on 16 vCPUs (Intel Xeon).", "r²SCAN DFPT Γ-point phonons, permittivity and Born charges with their ground state (15 atoms, 40 k-points, further k-points of its own for the field's response): 44 s on 16 vCPUs (Intel Xeon).", "Together these used 22 vCPU-minutes."]}}